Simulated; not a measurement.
{"formula": "Cd2BeBr6", "space_group": "C2/c", "property": "relaxed structure and formation energy", "method": {"name": "r²SCAN+rVV10", "program": "dft"}, "notes": ["The hull is built from a list of measured and predicted phases of these elements, in the same method. Most of those were relaxed by a learned potential and then loosely by DFT, which in a few left the potential's cell as it was.", "A label such as Br1 counts that element's sites, in the structure's order.", "The formation energy is relative to hcp Cd, hcp Be and solid Br₂.", "Our list of phases has no other structure of this formula, so none was compared.", "The gap of a halide in r²SCAN+rVV10 is typically 25 to 35% too narrow, by our tests."], "caution": "Some of these results are doubtful; see the notes after them.", "values": {"formation_energy_eV_per_atom": -1.013, "energy_above_hull_meV_per_atom": 65, "cohesive_energy_eV_per_atom": 2.73, "band_gap_eV": 3.4, "gap_is_direct": true, "least_direct_gap_eV": 3.4, "density_g_per_cm3": 4.46, "volume_Å3_per_atom": 29.53, "magnetic_order": "none", "dimensions_of_bonding": 3, "is_polar": false, "nearest_neighbours_Å": {"Be–Br": 2.19, "Cd–Br": 2.59}, "neighbours": {"Cd": "5 Br (4 at 2.59 to 2.68 and 1 at 3.37 Å) [distorted CdBr₅ square pyramid; 1 more Br at 3.78 Å]", "Be": "4 Br (2 at 2.19 and 2 at 2.20 Å) [BeBr₄ tetrahedron, angles 103 to 121°]", "Br1": "1 Be at 2.20 Å and 1 Cd at 2.63 Å", "Br2": "1 Be at 2.19 Å and 2 Cd at 2.67 and 3.37 Å", "Br3": "2 Cd at 2.59 and 2.68 Å (103° apart)"}, "shortest_distances_of_other_pairs_Å": {"Cd–Be": 3.69}, "lowest_mixture_of_other_formulas": [{"formula": "CdBr2", "space_group": "P6_3mc", "share_of_atoms": 0.667, "formation_energy_eV_per_atom": -1.048, "structure_is_from": "the Materials Project"}, {"formula": "BeBr2", "space_group": "Ibam", "share_of_atoms": 0.333, "formation_energy_eV_per_atom": -1.137, "structure_is_from": "the Materials Project"}], "energy_above_that_mixture_meV_per_atom": 65}, "structure": {"cell": {"a": 14.12, "b": 13.824, "c": 6.396, "beta": 121.63}, "sites": [["Cd", "8f", 0.2082, 0.0936, 0.4346], ["Be", "4e", 0, 0.3254, 0.25], ["Br", "8f", 0.1093, 0.4108, 0.5805], ["Br", "8f", 0.1074, 0.2478, 0.1531], ["Br", "8f", 0.1357, 0.0809, 0.7308]], "relaxed_in": "r²SCAN+rVV10", "before_relaxation": {"source": "a calculated one from the Alexandria database", "space_group": "C2/c", "cell": {"a": 14.333, "b": 14.604, "c": 7.071, "beta": 116.9}, "sites": [["Cd", "8f", 0.2298, 0.0845, 0.4501], ["Be", "4e", 0, 0.2803, 0.25], ["Br", "8f", 0.0871, 0.367, 0.5314], ["Br", "8f", 0.1004, 0.1994, 0.1542], ["Br", "8f", 0.1994, 0.084, 0.7883]]}}, "notes_on_the_results": {"notes": ["DFT reaches this structure both by itself and after a learned potential has taken the relaxation's first steps. No distortion of lower symmetry was looked for, except any that an order of spins or orbitals brings, so the crystal may be unstable against one.", "The crystal's relaxation moved far from the starting structure.", "Through its 5 Br, Cd shares edges with 1 Cd and 1 Be, and corners with 2 Cd (Cd–Br–Cd 103°) and 1 Be. Through its 4 Br, Be shares edges with 2 Cd, and corners with 2 Cd.", "No moments survive from a start with parallel spins.", "The band gap is direct, at Γ."], "on_the_method": {"known_error": "On compounds with a large volume per atom in our tests, it missed measured formation enthalpies by 0.06 eV per atom and volumes by 1.7% on average. Its competing phases and elements may have used any of our builds. Put on one zero, their energies agreed within 0.13 meV per atom in nine of ten, but about one magnetic run in fifty ended in another state."}}, "run_times": {"relaxation_and_ground_state": ["The learned potential PET-MAD, first guess at the structure, which DFT may not use (18 atoms): 10 s on 4 vCPUs (AMD EPYC).", "r²SCAN+rVV10 single point, 3 runs (18 atoms): from 9 s (81 k-points) to 18 s (18 k-points, spin-polarised) on 16 vCPUs (Intel Xeon), summing to 38 s.", "r²SCAN+rVV10 relaxation, 4 runs (18 atoms): from 9 s (24 k-points, 2 steps) to 24 s (18 k-points, 9 steps) on 16 vCPUs (Intel Xeon), summing to 61 s.", "r²SCAN+rVV10 single point with band energies, 2 runs (18 atoms, 24 k-points): 18 s (bands at 69 k-points) and 20 s (bands at 21 k-points) on 16 vCPUs (Intel Xeon).", "Together these used 37 vCPU-minutes."]}}